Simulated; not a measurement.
{"material": "amorphous SiO₂/largely crystalline HfO₂ with an oxide layer of 50% Tb and 50% Tm", "family": "dipole layers between amorphous silica and largely crystalline hafnia", "design": {"dopant": "Tb", "codopant": "Tm", "share": 50}, "added_cations_1e14_per_cm2": {"Tb": 3.63, "Tm": 3.63}, "method": "Learned potentials made this structure. NEP89 quenched the two films, and PET-MAD relaxed them, and then, with every mass set to 25 u, melted the middle of the stack at 5000 K, held it at 3200 K for 4.5 ps, cooled it to 1400 K in 9 ps and then to 100 K, and relaxed it. r²SCAN in our DFT code at 500 eV (PAW, Γ point, dipole correction) then relaxed it for up to 12 steps, towards 0.12 eV/Å. Atoms tagged 0 stayed where the potentials put them, and those tagged 2 moved as one body. The undoped stacks' and crystalline oxides' values were calculated beforehand in our DFT code, with the same PAW files. A threshold shift is the vacuum step of a blank, which is the same stack with a layer of HfO₂, less this stack's. The learned potential is poor for open 4f shells, so it melted Y in place of Tb, and only the DFT relaxation tells the two apart. There Tb is trivalent, with its 4f electrons held in the core, so their levels are left out of the gap. The learned potential is poor for open 4f shells, so it melted Lu in place of Tm, and only the DFT relaxation tells the two apart. There Tm is trivalent, with its 4f electrons held in the core, so their levels are left out of the gap.", "check_against_measurements": "This method missed its check: for six elements, differences between mean shifts were 0.32 V off, where 0.25 was allowed and predicting no change gives 0.44. That supports a large change's direction, and not its size. The other quantities are unchecked. No measured shift was compared for Tb. No measured shift was compared for Tm.", "limits": "There is no silicon channel, gate metal or fixed charge, and the layer was put at the interface by hand. The potentials have no explicit long-range electrostatics. PET-MAD's energies favour large dipoles more than r²SCAN's do, so it probably exaggerates differences between layers. The slab's free faces can set its gap. The melt's height is fixed by an assumed volume for each oxide, which the added thickness mostly repeats.", "note": "This is one small glass. Its step scatters from glass to glass by 0.6 to 1.2 V, depending on the layer, so only the mean of many is a prediction. A state's shares are as our DFT code divides it among the atoms, and another division would give other shares.", "caution": "Some of these results are doubtful; see the notes after them.", "zero_of_the_shifts": "The blank only adds HfO₂ to HfO₂, which should shift nothing, yet its vacuum step lies 0.26 ± 0.05 V from that of the stack with no layer, for an unknown cause. So the zero of these shifts is unsure by about that much, and those from the blank were mostly more negative than the measured ones.", "threshold_shift_of_all_cells_V": {"mean": -0.295, "standard_error": 0.077, "cells": 128, "mean_from_the_stack_with_no_layer": -0.03}, "r2SCAN": {"vacuum_step_hafnia_less_silica_eV": -2.393, "slab_gap_eV": 3.441, "highest_filled_state_shares": {"O": 0.94, "Si": 0.03, "Hf": 0.0, "Tm": 0.03, "Tb": 0.0}, "lowest_empty_state_shares": {"O": 0.4, "Si": 0.0, "Hf": 0.6, "Tm": 0.0, "Tb": 0.0}, "threshold_shift_V": 0.77, "largest_force_left_eV_per_angstrom": 0.844, "dopants": {"Tb": {"effective_coordination_number": 5.38, "oxygen_bond_angstrom": 2.293, "share_of_its_oxygens_on_Si": 0.41, "share_of_its_oxygens_on_Hf": 0.55}, "Tm": {"effective_coordination_number": 4.54, "oxygen_bond_angstrom": 2.206, "share_of_its_oxygens_on_Si": 0.82, "share_of_its_oxygens_on_Hf": 0.18}}, "Si_O_Si_bridges": 38, "oxygens_on_one_Si": 19, "O_O_bonds": 0}, "structure_from_the_learned_potentials": {"cell_angstrom": [10.5, 10.5, 29.0], "elements": "O Si O Si O O O Si Si Si Si O O O O O O O Si O O O O O O O O Si Si O O O Si Si Si Si O O O O O Si O Si Si O O Si O O O Si Si Si O O Si O O O O O O O O O O Si Si O O Si O O O O Hf O Hf O Hf O O O O O O O Hf O O O O Hf O Hf Hf Hf Hf Hf O O O O O O O O Hf Hf O O O O O O O O Hf Hf O O Hf O Hf O O Hf O Hf O Hf O O Hf O Hf O Hf Hf O Hf O O O Tm O Tb O O Tm Tm Tb O Tb O O Tm O O Tb O O O", "tags": "11100011011101111000110011011101001011001111000111100000000100000100000112211211111112122112122122112222121111211122211212222222211211212212112211111111111111111111", "positions_angstrom": [[8.5, 0.935, 10.108], [3.569, 0.692, 16.306], [6.474, 2.62, 9.866], [8.991, 2.382, 6.41], [5.299, 9.043, 7.309], [9.316, 6.219, 5.324], [5.246, 4.339, 17.72], [0.475, 8.559, 14.04], [4.609, 7.704, 7.892], [0.314, 4.315, 10.307], [5.658, 8.747, 12.774], [2.316, 9.45, 10.436], [9.418, 9.768, 7.671], [0.694, 8.649, 12.414], [7.181, 5.735, 10.129], [0.713, 4.6, 11.874], [4.185, 4.838, 9.887], [3.86, 3.095, 8.197], [1.38, 1.75, 6.769], [6.755, 5.609, 5.316], [5.851, 0.998, 18.164], [4.421, 7.876, 9.468], [10.026, 8.776, 5.323], [5.055, 3.831, 6.057], [5.422, 5.288, 12.194], [7.996, 5.297, 12.626], [8.08, 2.36, 7.764], [3.588, 8.451, 10.747], [9.611, 1.549, 11.125], [6.717, 7.567, 12.27], [10.437, 7.407, 7.521], [9.106, 1.893, 12.607], [5.292, 5.45, 5.99], [2.692, 6.386, 6.341], [3.013, 1.385, 9.292], [8.342, 5.941, 8.949], [4.721, 9.311, 11.592], [9.752, 5.404, 9.659], [0.071, 2.704, 6.682], [8.96, 0.892, 5.705], [1.682, 4.182, 9.457], [0.776, 9.413, 11.012], [10.099, 2.87, 10.309], [1.132, 3.797, 13.246], [9.948, 10.167, 6.173], [8.339, 5.241, 7.509], [8.464, 3.611, 5.491], [7.434, 1.61, 9.092], [10.441, 9.994, 14.565], [3.029, 7.235, 11.589], [4.709, 8.043, 13.927], [4.161, 2.634, 6.675], [5.199, 0.071, 7.824], [8.218, 5.172, 5.89], [0.951, 0.298, 6.17], [2.693, 2.35, 6.003], [10.4, 7.28, 5.89], [2.547, 5.174, 7.434], [3.906, 0.121, 8.802], [10.364, 8.656, 9.899], [8.208, 7.57, 8.79], [5.4, 6.366, 7.357], [3.919, 6.022, 5.306], [6.625, 0.3, 8.531], [1.715, 1.569, 8.332], [3.392, 2.025, 10.648], [4.995, 1.237, 6.698], [9.597, 8.398, 8.521], [3.162, 4.442, 8.762], [3.12, 7.67, 7.235], [1.366, 6.71, 5.489], [6.855, 5.973, 11.74], [7.62, 7.614, 18.638], [1.813, 9.719, 23.689], [1.814, 6.222, 23.694], [2.948, 9.727, 19.518], [4.061, 4.467, 19.535], [1.811, 2.719, 23.69], [6.568, 9.531, 17.959], [0.178, 4.484, 18.125], [4.259, 0.98, 19.562], [10.302, 6.222, 19.984], [2.901, 2.731, 19.709], [5.305, 6.171, 19.906], [3.968, 6.14, 15.533], [4.218, 4.472, 21.68], [0.252, 1.114, 18.018], [9.468, 4.477, 21.679], [2.964, 7.97, 23.265], [5.414, 9.644, 19.987], [0.129, 9.715, 20.03], [9.471, 7.969, 21.68], [3.152, 1.176, 17.831], [2.96, 0.97, 23.262], [6.739, 0.972, 21.876], [1.337, 6.238, 18.432], [0.378, 9.72, 22.16], [5.629, 6.221, 22.164], [3.987, 7.978, 19.526], [9.297, 8.145, 19.542], [9.465, 0.976, 21.677], [1.493, 4.472, 21.875], [9.504, 9.724, 23.628], [9.502, 2.724, 23.63], [2.696, 6.312, 19.871], [9.506, 6.221, 23.636], [9.829, 7.495, 14.401], [2.425, 4.634, 13.879], [3.595, 8.045, 15.74], [9.312, 4.314, 19.563], [6.743, 4.473, 21.874], [2.178, 0.016, 15.855], [0.144, 2.748, 20.052], [2.674, 4.649, 17.914], [4.214, 0.971, 21.68], [7.065, 6.221, 23.693], [4.255, 9.722, 23.638], [7.41, 9.706, 16.247], [6.711, 2.869, 17.921], [8.21, 0.972, 23.262], [4.615, 9.924, 16.26], [4.255, 6.219, 23.633], [8.214, 7.97, 23.264], [1.498, 7.971, 21.874], [2.961, 4.469, 23.264], [7.062, 2.723, 23.691], [6.745, 7.97, 21.876], [5.625, 2.722, 22.164], [7.064, 9.72, 23.69], [9.509, 0.96, 19.58], [5.184, 7.922, 17.824], [5.626, 9.72, 22.165], [7.721, 4.785, 18.461], [0.078, 7.883, 18.051], [0.375, 2.722, 22.161], [6.199, 2.531, 13.254], [8.212, 4.472, 23.263], [1.489, 0.971, 21.873], [1.484, 2.8, 18.213], [0.377, 6.222, 22.164], [5.421, 2.822, 19.972], [6.428, 6.211, 17.739], [4.22, 7.977, 21.683], [4.252, 2.721, 23.632], [1.68, 2.274, 13.156], [5.104, 3.273, 11.216], [0.314, 0.447, 11.145], [3.426, 4.028, 15.812], [6.586, 9.783, 13.573], [1.938, 8.033, 14.68], [0.661, 1.466, 14.726], [6.218, 1.085, 14.766], [8.185, 3.527, 13.73], [7.041, 6.525, 15.975], [7.881, 8.118, 14.751], [4.312, 1.901, 15.529], [8.233, 9.985, 19.128], [3.708, 6.176, 13.147], [1.703, 2.76, 16.254], [2.623, 7.743, 17.639], [1.415, 9.71, 17.943], [10.368, 3.639, 14.297], [7.29, 2.539, 16.064], [8.242, 2.479, 19.209]]}, "structure_after_r2SCAN": {"cell_angstrom": [10.5, 10.5, 29.0], "elements": "O Si O Si O O O Si Si Si Si O O O O O O O Si O O O O O O O O Si Si O O O Si Si Si Si O O O O O Si O Si Si O O Si O O O Si Si Si O O Si O O O O O O O O O O Si Si O O Si O O O O Hf O Hf O Hf O O O O O O O Hf O O O O Hf O Hf Hf Hf Hf Hf O O O O O O O O Hf Hf O O O O O O O O Hf Hf O O Hf O Hf O O Hf O Hf O Hf O O Hf O Hf O Hf Hf O Hf O O O Tm O Tb O O Tm Tm Tb O Tb O O Tm O O Tb O O O", "tags": "11100011011101111000110011011101001011001111000111100000000100000100000112211211111112122112122122112222121111211122211212222222211211212212112211111111111111111111", "positions_angstrom": [[8.229, 1.242, 10.311], [3.92, 0.693, 15.426], [6.242, 2.752, 9.54], [8.991, 2.382, 6.41], [5.299, 9.043, 7.309], [9.316, 6.219, 5.324], [5.456, 4.271, 16.95], [0.687, 8.544, 13.88], [4.609, 7.704, 7.892], [0.317, 4.47, 10.269], [5.699, 8.932, 12.169], [2.177, 10.051, 10.2], [9.418, 9.768, 7.671], [0.74, 9.258, 12.399], [7.098, 5.569, 9.929], [0.908, 5.037, 11.69], [3.953, 4.999, 10.022], [3.86, 3.095, 8.197], [1.38, 1.75, 6.769], [6.755, 5.609, 5.316], [6.104, 0.938, 17.396], [4.368, 7.945, 9.448], [10.026, 8.776, 5.323], [5.055, 3.831, 6.057], [5.443, 5.415, 12.019], [8.028, 5.926, 12.378], [8.08, 2.36, 7.764], [3.475, 8.874, 10.442], [9.393, 1.775, 11.292], [6.557, 7.757, 11.42], [10.437, 7.407, 7.521], [9.03, 1.777, 12.898], [5.292, 5.45, 5.99], [2.692, 6.386, 6.341], [2.762, 1.068, 9.491], [8.342, 5.941, 8.949], [4.613, 9.702, 11.263], [9.77, 5.542, 9.626], [0.071, 2.704, 6.682], [8.96, 0.892, 5.705], [1.593, 4.114, 9.372], [0.635, 9.741, 10.895], [9.859, 3.218, 10.729], [1.182, 4.032, 12.968], [9.948, 10.167, 6.173], [8.339, 5.241, 7.509], [8.464, 3.611, 5.491], [7.312, 1.696, 9.039], [10.784, 9.77, 14.915], [2.633, 7.824, 11.271], [4.844, 8.083, 13.281], [4.161, 2.634, 6.675], [5.199, 0.071, 7.824], [8.218, 5.172, 5.89], [0.951, 0.298, 6.17], [2.693, 2.35, 6.003], [10.4, 7.28, 5.89], [2.547, 5.174, 7.434], [3.906, 0.121, 8.802], [10.364, 8.737, 9.909], [8.208, 7.57, 8.79], [5.4, 6.366, 7.357], [3.919, 6.022, 5.306], [6.625, 0.3, 8.531], [1.715, 1.569, 8.332], [3.378, 1.988, 10.608], [4.995, 1.237, 6.698], [9.597, 8.398, 8.521], [3.162, 4.442, 8.762], [3.12, 7.67, 7.235], [1.366, 6.71, 5.489], [6.757, 6.132, 11.415], [7.782, 7.573, 17.794], [1.993, 9.668, 22.819], [1.994, 6.17, 22.824], [3.154, 9.74, 18.595], [4.234, 4.441, 18.717], [1.991, 2.667, 22.82], [6.757, 9.463, 17.09], [0.389, 4.426, 17.268], [4.418, 0.882, 18.679], [10.515, 6.174, 19.134], [3.116, 2.676, 18.887], [5.492, 6.128, 19.062], [4.414, 6.08, 14.891], [4.398, 4.42, 20.81], [0.458, 1.122, 17.082], [9.647, 4.426, 20.809], [3.144, 7.918, 22.395], [5.599, 9.552, 19.13], [0.329, 9.658, 19.155], [9.651, 7.918, 20.81], [3.418, 1.245, 16.914], [3.14, 0.918, 22.392], [6.918, 0.92, 21.006], [1.531, 6.18, 17.597], [0.558, 9.668, 21.29], [5.808, 6.17, 21.294], [4.136, 7.959, 18.678], [9.494, 8.102, 18.649], [9.644, 0.924, 20.807], [1.673, 4.42, 21.005], [9.684, 9.672, 22.758], [9.682, 2.672, 22.76], [2.869, 6.242, 19.067], [9.686, 6.17, 22.766], [10.042, 7.436, 13.874], [2.599, 4.717, 13.479], [3.975, 7.931, 15.167], [9.557, 4.255, 18.727], [6.922, 4.421, 21.004], [2.553, 0.165, 14.801], [0.394, 2.678, 19.192], [2.899, 4.609, 17.102], [4.394, 0.919, 20.81], [7.245, 6.169, 22.823], [4.435, 9.671, 22.768], [7.576, 9.494, 15.379], [6.907, 2.812, 17.312], [8.389, 0.92, 22.392], [4.828, 9.848, 15.662], [4.435, 6.167, 22.763], [8.394, 7.919, 22.394], [1.678, 7.919, 21.004], [3.14, 4.417, 22.394], [7.242, 2.672, 22.821], [6.925, 7.918, 21.006], [5.804, 2.671, 21.294], [7.244, 9.668, 22.82], [9.761, 0.892, 18.696], [5.382, 7.79, 16.938], [5.806, 9.668, 21.295], [7.877, 4.741, 17.824], [0.254, 7.786, 17.166], [0.555, 2.67, 21.291], [6.509, 2.952, 12.761], [8.392, 4.42, 22.393], [1.669, 0.919, 21.003], [1.735, 2.768, 17.371], [0.557, 6.171, 21.294], [5.625, 2.787, 19.149], [6.632, 6.09, 16.954], [4.4, 7.925, 20.813], [4.432, 2.669, 22.762], [1.502, 2.483, 12.66], [5.056, 3.312, 11.066], [0.102, 0.734, 10.952], [3.85, 3.95, 15.092], [6.798, 9.852, 12.844], [2.16, 7.884, 14.262], [0.665, 1.505, 14.243], [6.878, 1.23, 13.927], [8.244, 4.142, 13.679], [7.51, 6.033, 15.227], [7.989, 7.763, 13.897], [4.835, 1.837, 14.736], [8.489, 9.948, 18.168], [3.529, 6.318, 12.419], [1.972, 2.779, 15.426], [2.836, 7.702, 16.938], [1.505, 9.645, 16.778], [10.408, 3.983, 13.974], [7.65, 2.647, 15.484], [8.476, 2.427, 18.502]]}, "notes_on_the_results": {"known_limit": "Where our DFT code holds a lanthanide's 4f shell in the core, it uses pslibrary's PAW files with an added f projector. That projector was set by agreement with VASP, so a repeat in VASP isn't wholly independent. "}, "run_times": ["melt and quench of 2 cells with the learned potential PET-MAD, 64 runs (164 atoms): 1,967 to 5,433 s each on 4 vCPUs (AMD EPYC, Intel Xeon).", "r²SCAN relaxation in our DFT code, 128 runs (164 atoms): 155 to 978 s each on 16 vCPUs (AMD EPYC, Intel Xeon).", "HSE06 single point in our DFT code, 4 runs (164 atoms): 608 to 1,750 s each on 16 vCPUs (AMD EPYC, Intel Xeon)."]}